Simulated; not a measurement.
{"material": "amorphous SiO₂/largely crystalline HfO₂ with an oxide layer of 50% Ce and 50% Te", "family": "dipole layers between amorphous silica and largely crystalline hafnia", "design": {"dopant": "Ce", "codopant": "Te", "share": 50}, "added_cations_1e14_per_cm2": {"Ce": 3.63, "Te": 3.63}, "method": "Learned potentials made this structure. NEP89 quenched the two films, and PET-MAD relaxed them, and then, with every mass set to 25 u, melted the middle of the stack at 5000 K, held it at 3200 K for 4.5 ps, cooled it to 1400 K in 9 ps and then to 100 K, and relaxed it. r²SCAN at 500 eV (PAW, Γ point, dipole correction) then relaxed it for up to 12 steps, towards 0.12 eV/Å. Atoms tagged 0 stayed where the potentials put them, and those tagged 2 moved as one body. The undoped stacks' and crystalline oxides' values were calculated beforehand in the DFT code, with the same PAW files. A threshold shift is the vacuum step of a blank, which is the same stack with a layer of HfO₂, less this stack's.", "check_against_measurements": "This method missed its check: for six elements, differences between mean shifts were 0.32 V off, where 0.25 was allowed and predicting no change gives 0.44. That supports a large change's direction, and not its size. The other quantities are unchecked. No measured shift was compared for Ce. No measured shift was compared for Te.", "limits": "There is no silicon channel, gate metal or fixed charge, and the layer was put at the interface by hand. The potentials have no explicit long-range electrostatics. PET-MAD's energies favour large dipoles more than r²SCAN's do, so it probably exaggerates differences between layers. The slab's free faces can set its gap. The melt's height is fixed by an assumed volume for each oxide, which the added thickness mostly repeats.", "note": "This is one small glass. Its step scatters from glass to glass by 0.6 to 1.2 V, depending on the layer, so only the mean of many is a prediction. A state's shares are as the DFT code divides it among the atoms, and another division would give other shares.", "zero_of_the_shifts": "The blank only adds HfO₂ to HfO₂, which should shift nothing, yet its vacuum step lies 0.26 ± 0.05 V from that of the stack with no layer, for an unknown cause. So the zero of these shifts is unsure by about that much, and those from the blank were mostly more negative than the measured ones.", "threshold_shift_of_all_cells_V": {"mean": -0.607, "standard_error": 0.07, "cells": 121, "mean_from_the_stack_with_no_layer": -0.352}, "r2SCAN": {"vacuum_step_hafnia_less_silica_eV": -0.845, "slab_gap_eV": 0.966, "highest_filled_state_shares": {"O": 0.67, "Si": 0.0, "Hf": 0.01, "Ce": 0.07, "Te": 0.24}, "lowest_empty_state_shares": {"O": 0.05, "Si": 0.0, "Hf": 0.0, "Ce": 0.95, "Te": 0.0}, "threshold_shift_V": -0.21, "largest_force_left_eV_per_angstrom": 2.335, "dopants": {"Ce": {"effective_coordination_number": 5.91, "oxygen_bond_angstrom": 2.277, "share_of_its_oxygens_on_Si": 0.17, "share_of_its_oxygens_on_Hf": 0.65}, "Te": {"effective_coordination_number": 3.51, "oxygen_bond_angstrom": 1.928, "share_of_its_oxygens_on_Si": 0.07, "share_of_its_oxygens_on_Hf": 0.57}}, "Si_O_Si_bridges": 45, "oxygens_on_one_Si": 6, "O_O_bonds": 0}, "structure_from_the_learned_potentials": {"cell_angstrom": [10.5, 10.5, 30.0], "elements": "O Si O O O Si Si Si Si O O Si O O Si O O Si O O O Si O O O O O Si Si Si O O O O O Si O Si O Si O O O Si Si O O O Si Si O O Si O Si O O O O O O Si O O Si O O O O O O Si Hf O O Hf O Hf O Hf O O Hf O Hf O O O O O Hf Hf Hf O O Hf O O O Hf O Hf O Hf O O O O Hf Hf Hf Hf O Hf O O O Hf O O O O O Hf O Hf O O O O Hf O O O O Hf O O O O O Hf O O Ce Ce O O Te O O O O O Te O O O O O O Te Ce O O Te Ce O", "tags": "000101101000011110101101111000110100010111000001100111101000011001010111222211211122221111112221221122221111221112222112212122111112211121222211111111111111111111111111", "positions_angstrom": [[9.705, 2.914, 5.438], [5.353, 4.503, 6.849], [2.316, 9.972, 5.962], [6.123, 3.77, 10.741], [0.91, 6.389, 7.778], [9.265, 7.287, 12.178], [5.977, 0.204, 11.739], [0.956, 6.766, 6.179], [1.746, 7.124, 11.768], [6.154, 0.969, 8.044], [7.594, 1.298, 5.876], [10.492, 2.656, 8.588], [0.578, 3.699, 7.493], [7.628, 8.856, 9.954], [4.879, 2.746, 10.948], [1.55, 7.295, 10.164], [1.678, 10.315, 10.787], [9.18, 1.547, 6.214], [5.298, 10.187, 10.339], [6.654, 5.392, 6.469], [1.14, 3.674, 11.858], [1.908, 9.991, 12.394], [1.204, 1.643, 8.966], [9.891, 7.279, 16.159], [8.49, 6.798, 13.483], [5.437, 1.703, 12.04], [9.229, 4.293, 12.524], [7.882, 5.614, 7.475], [3.874, 9.891, 6.499], [2.011, 6.292, 8.964], [0.311, 6.814, 12.487], [6.34, 6.362, 10.046], [5.508, 2.968, 6.332], [2.668, 5.837, 12.048], [10.183, 0.298, 5.865], [0.75, 9.684, 6.428], [4.953, 0.424, 5.796], [7.67, 7.269, 9.725], [9.308, 1.839, 7.813], [2.39, 4.442, 11.258], [9.739, 0.02, 9.963], [3.667, 3.546, 11.578], [0.666, 5.363, 5.356], [6.073, 1.426, 6.478], [3.725, 6.947, 6.661], [9.153, 5.271, 6.63], [5.13, 4.514, 8.47], [2.205, 4.835, 9.674], [10.086, 3.19, 11.682], [10.303, 4.247, 6.171], [4.221, 5.457, 6.204], [9.897, 3.18, 10.028], [0.783, 0.118, 9.44], [7.57, 0.348, 11.531], [6.313, 4.806, 9.544], [3.804, 10.355, 8.063], [9.865, 1.787, 12.455], [2.442, 7.147, 5.725], [4.506, 8.368, 6.424], [0.769, 9.697, 8.061], [0.193, 8.203, 5.962], [8.601, 9.822, 10.841], [7.767, 4.378, 15.093], [7.91, 7.113, 8.125], [4.909, 0.551, 9.013], [2.384, 8.426, 12.414], [7.689, 4.542, 8.696], [4.38, 1.966, 9.626], [3.37, 6.848, 8.258], [3.187, 0.227, 13.086], [8.829, 6.7, 10.717], [4.379, 10.238, 14.091], [0.931, 6.607, 24.206], [0.923, 2.605, 22.637], [0.931, 5.13, 22.822], [4.429, 1.353, 24.218], [8.262, 0.972, 19.254], [7.997, 7.958, 17.07], [2.681, 5.457, 24.638], [1.152, 2.601, 20.506], [6.327, 9.087, 20.885], [0.702, 10.191, 13.442], [6.179, 4.017, 23.112], [6.181, 0.205, 24.644], [0.928, 1.35, 24.217], [7.927, 10.384, 22.823], [2.084, 4.671, 16.551], [5.656, 3.272, 16.194], [6.202, 6.598, 20.253], [2.75, 6.702, 20.365], [7.744, 2.565, 20.46], [4.484, 2.836, 20.488], [7.93, 6.606, 24.208], [4.426, 7.854, 22.63], [0.929, 10.385, 22.816], [6.49, 10.287, 19.147], [2.678, 2.647, 24.592], [7.924, 2.607, 22.632], [6.206, 9.035, 17.393], [4.269, 8.678, 17.118], [6.182, 7.896, 24.586], [7.928, 1.355, 24.216], [4.43, 10.382, 22.829], [2.679, 4.015, 23.116], [2.476, 9.155, 20.953], [8.216, 8.986, 18.897], [9.804, 1.61, 16.768], [8.304, 6.511, 18.597], [6.179, 9.268, 23.113], [9.678, 9.271, 23.102], [8.052, 7.639, 20.502], [2.363, 10.295, 19.256], [9.623, 6.326, 20.795], [4.43, 6.601, 24.213], [2.673, 7.899, 24.583], [9.672, 2.651, 24.594], [7.925, 7.856, 22.623], [0.795, 7.736, 20.462], [6.649, 6.508, 16.618], [9.68, 5.462, 24.636], [4.428, 5.13, 22.823], [4.457, 6.91, 18.309], [9.68, 7.902, 24.573], [4.511, 7.706, 20.416], [4.426, 2.603, 22.633], [2.678, 9.268, 23.108], [9.696, 3.46, 20.851], [0.711, 9.135, 18.915], [0.691, 1.124, 19.204], [0.649, 6.454, 18.829], [9.696, 5.012, 19.171], [9.68, 0.207, 24.634], [6.18, 5.455, 24.636], [9.66, 8.903, 21.062], [5.985, 1.387, 20.39], [9.728, 0.002, 18.049], [2.675, 0.205, 24.637], [2.978, 1.456, 20.201], [7.929, 5.134, 22.82], [0.932, 7.856, 22.619], [6.176, 2.648, 24.587], [9.677, 4.019, 23.117], [6.198, 3.842, 21.027], [8.685, 9.75, 16.462], [6.273, 5.302, 18.248], [9.75, 0.949, 14.49], [2.355, 7.706, 16.985], [4.352, 9.35, 19.196], [4.302, 1.813, 16.776], [4.753, 1.083, 15.01], [3.262, 0.028, 17.342], [0.985, 3.889, 19.008], [5.611, 9.865, 13.071], [0.702, 9.957, 16.312], [6.514, 3.125, 14.468], [9.24, 8.906, 12.018], [2.715, 3.831, 21.039], [7.906, 3.906, 18.977], [4.432, 3.961, 18.786], [9.906, 4.47, 17.037], [5.682, 1.17, 17.798], [1.016, 8.23, 15.698], [2.57, 5.57, 18.39], [0.21, 3.135, 14.838], [7.631, 1.64, 14.582], [0.722, 3.13, 16.73], [9.584, 5.176, 14.461], [4.122, 9.039, 15.121]]}, "structure_after_r2SCAN": {"cell_angstrom": [10.5, 10.5, 30.0], "elements": "O Si O O O Si Si Si Si O O Si O O Si O O Si O O O Si O O O O O Si Si Si O O O O O Si O Si O Si O O O Si Si O O O Si Si O O Si O Si O O O O O O Si O O Si O O O O O O Si Hf O O Hf O Hf O Hf O O Hf O Hf O O O O O Hf Hf Hf O O Hf O O O Hf O Hf O Hf O O O O Hf Hf Hf Hf O Hf O O O Hf O O O O O Hf O Hf O O O O Hf O O O O Hf O O O O O Hf O O Ce Ce O O Te O O O O O Te O O O O O O Te Ce O O Te Ce O", "tags": "000101101000011110101101111000110100010111000001100111101000011001010111222211211122221111112221221122221111221112222112212122111112211121222211111111111111111111111111", "positions_angstrom": [[9.705, 2.914, 5.438], [5.353, 4.503, 6.849], [2.316, 9.972, 5.962], [6.19, 3.75, 10.71], [0.91, 6.389, 7.778], [9.106, 7.522, 12.399], [6.108, 0.263, 11.554], [0.956, 6.766, 6.179], [1.609, 7.087, 11.745], [6.154, 0.969, 8.044], [7.594, 1.298, 5.876], [10.492, 2.656, 8.588], [0.578, 3.699, 7.493], [7.705, 8.911, 9.88], [4.917, 2.764, 10.938], [1.414, 7.222, 10.149], [2.009, 10.242, 10.559], [9.18, 1.547, 6.214], [5.315, 10.154, 10.277], [6.654, 5.392, 6.469], [1.259, 3.28, 11.604], [2.208, 9.886, 12.149], [1.204, 1.643, 8.966], [10.44, 7.125, 15.747], [8.541, 7.038, 13.823], [5.476, 1.69, 12.003], [9.43, 4.333, 12.398], [7.882, 5.614, 7.475], [3.874, 9.891, 6.499], [2.011, 6.292, 8.964], [0.193, 7.105, 12.533], [6.322, 6.382, 10.012], [5.508, 2.968, 6.332], [2.248, 5.67, 12.16], [10.183, 0.298, 5.865], [0.75, 9.684, 6.428], [4.953, 0.424, 5.796], [7.654, 7.311, 9.746], [9.308, 1.839, 7.813], [2.371, 4.344, 11.216], [9.944, -0.1, 10.06], [3.793, 3.693, 11.582], [0.666, 5.363, 5.356], [6.073, 1.426, 6.478], [3.725, 6.947, 6.661], [9.153, 5.271, 6.63], [5.13, 4.514, 8.47], [2.271, 4.845, 9.661], [10.131, 3.132, 11.54], [10.303, 4.247, 6.171], [4.221, 5.457, 6.204], [9.844, 3.282, 9.926], [0.912, 0.096, 9.411], [7.62, 0.597, 11.136], [6.317, 4.819, 9.532], [3.804, 10.355, 8.063], [9.735, 1.698, 12.14], [2.442, 7.147, 5.725], [4.506, 8.368, 6.424], [0.769, 9.697, 8.061], [0.193, 8.203, 5.962], [8.631, 9.91, 10.778], [7.904, 4.57, 15.008], [7.91, 7.113, 8.125], [4.909, 0.551, 9.013], [2.547, 8.282, 12.207], [7.689, 4.542, 8.696], [4.376, 1.966, 9.642], [3.37, 6.848, 8.258], [3.53, 0.035, 12.833], [8.641, 6.841, 10.976], [4.734, 9.959, 13.77], [1.316, 6.288, 23.428], [1.308, 2.286, 21.86], [1.316, 4.811, 22.045], [4.814, 1.034, 23.441], [8.582, 0.685, 18.532], [8.234, 7.82, 16.153], [3.066, 5.138, 23.861], [1.551, 2.225, 19.769], [6.723, 8.751, 20.142], [0.954, 10.179, 13.079], [6.564, 3.697, 22.334], [6.566, -0.114, 23.867], [1.313, 1.031, 23.44], [8.312, 10.065, 22.046], [2.392, 4.41, 15.864], [5.788, 3.162, 15.726], [6.621, 6.272, 19.534], [3.087, 6.338, 19.726], [8.141, 2.268, 19.76], [4.93, 2.342, 19.641], [8.315, 6.287, 23.431], [4.811, 7.535, 21.853], [1.314, 10.066, 22.039], [6.802, 10.069, 18.54], [3.063, 2.328, 23.815], [8.31, 2.288, 21.855], [6.627, 9.316, 16.582], [4.976, 8.112, 16.438], [6.567, 7.577, 23.808], [8.314, 1.036, 23.439], [4.815, 10.062, 22.052], [3.064, 3.696, 22.339], [2.918, 8.787, 20.181], [8.555, 8.677, 18.063], [10.162, 1.398, 16.258], [8.566, 6.175, 17.601], [6.564, 8.949, 22.336], [10.063, 8.952, 22.325], [8.393, 7.385, 19.722], [2.749, 9.866, 18.462], [9.877, 6.03, 19.995], [4.815, 6.282, 23.436], [3.058, 7.58, 23.806], [10.057, 2.332, 23.817], [8.31, 7.537, 21.846], [1.147, 7.381, 19.736], [6.532, 6.804, 15.991], [10.065, 5.142, 23.859], [4.814, 4.811, 22.046], [4.819, 6.431, 17.762], [10.065, 7.583, 23.796], [4.855, 7.337, 19.722], [4.811, 2.284, 21.856], [3.063, 8.948, 22.331], [10.077, 3.172, 20.102], [1.049, 8.741, 18.25], [1.034, 0.695, 18.579], [1.018, 6.053, 18.175], [10.004, 4.694, 18.424], [10.066, -0.112, 23.856], [6.565, 5.136, 23.859], [10.011, 8.617, 20.286], [6.502, 0.97, 20.056], [10.105, -0.314, 17.454], [3.06, -0.114, 23.86], [3.329, 1.049, 19.414], [8.314, 4.815, 22.043], [1.317, 7.537, 21.842], [6.561, 2.328, 23.81], [10.062, 3.699, 22.34], [6.555, 3.505, 20.231], [9.111, 9.555, 15.612], [6.596, 5.018, 17.584], [9.827, 0.743, 14.08], [2.839, 7.521, 16.604], [4.794, 8.914, 18.438], [4.446, 1.494, 16.273], [5.255, 0.719, 14.714], [3.757, -0.235, 16.668], [1.278, 3.448, 18.206], [6.022, 9.735, 12.785], [1.176, 9.781, 15.939], [6.828, 3.281, 14.166], [8.986, 9.136, 12.177], [3.128, 3.432, 20.221], [8.227, 3.617, 18.242], [4.799, 3.775, 18.144], [10.279, 4.196, 16.382], [5.576, 1.369, 17.878], [1.554, 8.075, 15.308], [2.948, 5.162, 17.824], [0.446, 3.026, 14.251], [7.885, 1.794, 14.363], [1.152, 2.857, 16.038], [9.943, 5.109, 14.322], [4.395, 8.622, 14.559]]}, "run_times": ["melt and quench of 2 cells with the learned potential PET-MAD, 64 runs (168 atoms): 3,313 to 7,117 s each on 4 vCPUs (AMD EPYC).", "r²SCAN relaxation, 127 runs (168 atoms): 425 to 18,325 s each on 16 vCPUs (AMD EPYC, Intel Xeon).", "HSE06 single point, 4 runs (168 atoms): 764 to 3,109 s each on 16 vCPUs (AMD EPYC, Intel Xeon)."]}